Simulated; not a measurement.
{"formula": "Cs2CaU2O7", "space_group": "I4/mmm", "property": "refractive index and optical absorption", "method": {"name": "r²SCAN+U by independent particles, moved to HSE06's gap, without excitons, local fields, phonons or spin–orbit coupling", "program": "dft", "known_error": "We have no test on magnets, and in our tests on 54 other crystals with direct gaps over 1.2 eV, it missed the refractive index measured below the gap by 3% on average."}, "notes": ["In a magnet one shift for all transitions is crude, and those within an ion's own shell, which colour many such crystals, are missing. With uranium, spin–orbit coupling could lower the edge by anything from almost nothing to about 1.2 eV, and no value from this spectrum is corrected for that. If p, d or f levels of uranium form a band edge, spin–orbit coupling mixes them, which can brighten a weak or forbidden transition, though not one that parity forbids, and can shrink the spread between polarisations. r²SCAN+U misplaces the f levels of uranium, so the transitions from or to them are unreliable.", "Spin–orbit coupling, which is left out, splits a partly filled f shell, and may change the gap and this spectrum markedly.", "The onsets share the error of HSE06's gap. We have no test on such magnets, and in our tests on four magnetic dioxides of actinides HSE06 missed the measured gap by 0.3 eV on average.", "The remaining notes are on the crystal's structure and ground state.", "The ground state's moments on uranium are the spins alone, without the orbital moments that spin–orbit coupling brings. The real moments on uranium, and their order, may be quite different, or they may vanish.", "In our tests on UO₂, CeO₂ and CeF₃, the gap in r²SCAN+U was about 1 to 3 eV too narrow (against the measured gaps in Chen and Kaltsoyannis, J. Phys. Chem. C 126, 11426, 2022; Lukens et al., Chemical Science, 2023; and Itoh et al., Journal of Luminescence, 2009).", "With spin–orbit coupling a gap in r²SCAN+U is usually too narrow, so it needn't be nearer the real one than the gap without.", "r²SCAN+U can choose the wrong magnetic order, or give one to a crystal that really has none."], "caution": "Some of these results are doubtful; see the notes after them.", "structure": {"cell": {"a": 4.35, "c": 23.603}, "sites": [["Cs", "4e", 0, 0, 0.193], ["Ca", "2a", 0, 0, 0], ["U", "4e", 0, 0, 0.4109], ["O", "2b", 0, 0, 0.5], ["O", "4e", 0, 0, 0.326], ["O", "8g", 0, 0.5, 0.0757]], "relaxed_in": "r²SCAN+U (U = 1 eV on uranium)", "starting_structure": "a calculated one from the Alexandria database"}, "values": {"refractive_index_at_long_wavelengths": 1.93, "electronic_permittivity": 3.73, "refractive_index_at_589_nm": 1.97, "refractive_index_at_589_nm_by_polarisation": {"across c": 1.94, "along c": 2.02}, "birefringence_at_long_wavelengths": 0.077, "birefringence_at_589_nm": 0.08, "abbe_number": 33, "onset_of_direct_absorption_at_1_per_μm_eV": 4.43, "onset_above_band_gap_eV": 0.68, "onset_of_direct_absorption_at_10_per_μm_eV": 5.46, "direct_absorption_at_589_nm_per_μm": 0, "efficiency_of_an_ideal_solar_cell_0.5_μm_thick_by_direct_absorption_percent": 0.1}, "ground_state": {"method": "r²SCAN+U", "program": "dft", "energy_above_hull_meV_per_atom": 44, "magnetic_order": "antiferromagnetic"}, "notes_on_the_results": {"notes": ["Every transition is moved up by 1.32 eV, which makes the least direct gap 3.77 eV, as in HSE06. That is also its band gap, to within 0.02 eV.", "The transition across r²SCAN+U's least direct gap is forbidden or nearly so: its Kane energy 2|p|²/m is under 0.01 eV. The first transition at that point whose mean Kane energy is 1 eV or more lies 1.70 eV higher.", "Direct absorption that is under 1 per μm, but can still matter in a thick piece, begins at the least direct gap of 3.77 eV.", "Some polarisation reaches 1 per μm at 4.15 eV, but from 4.17 to 4.35 eV none does, and only at 4.51 eV do they all. By axis, it is first reached at 4.15 eV across c and 4.36 eV along c. In between, the strongest absorption falls back to 0.14 per μm, at 4.28 eV.", "Up to 11 eV, the mean ε₂, smoothed by 0.1 eV, has peaks of 4.1 at 6.0 eV, 3.8 at 7.6 eV and 4.8 at 9.1 eV.", "A weaker band lies below the main absorption, and the onset at 1 per μm may be either's."]}, "run_times": {"this_property": ["HSE06 single point with band energies, 2 runs (24 atoms, 20 k-points, bands at 4 k-points, spin-polarised): 7.3 to 12 min each on 16 vCPUs (Intel Xeon).", "PBEsol+U single point, 2 runs (24 atoms, 9 k-points, spin-polarised): 47 to 53 s each on 4 vCPUs (Intel Xeon).", "PBEsol+U search for the lowest filling of the orbitals (24 atoms, 9 k-points, spin-polarised, light settings): 45 s on 4 vCPUs (Intel Xeon).", "r²SCAN+U single point with independent-particle optics, 2 runs (24 atoms, 100 k-points, spin-polarised): 1.7 min (1 k-point for the optics, 96 empty bands) and 50 min (146 empty bands, k·p interpolation between the k-points) on 16 vCPUs (Intel Xeon).", "Together these used 19 vCPU-hours."]}}